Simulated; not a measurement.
{"formula": "Na2OsBr6", "space_group": "P2_1/c", "property": "Mössbauer parameters", "of": {"nucleus": "189Os"}, "method": {"name": "r²SCAN+rVV10", "program": "dft", "known_error": "These runs use the DFT code's usual PAW data, as the ground state did."}, "notes": ["The parameters are for atoms at rest. Velocities are for the γ ray of 36.2 keV. The coupling is eQVzz, for the ground level's tabulated quadrupole moment Q of +860 mb (Stone, IAEA, INDC(NDS)-0833, 2021).", "The hyperfine field rests on the calculated magnetic order, leaves out its orbital and dipolar parts, which can be as large, and isn't given as a value. It has hardly been tested at this nucleus, and may be several times off.", "The isomer shift is against a source of ¹⁸⁹Ir, from the density at the nucleus by a straight line that is fitted to the measured shifts of 5 sites. So few sites, none of them in an alloy, make the known error itself unsure, and three of them are complex ions, which we calculated in salts of our own choice. We haven't compared this nucleus's calculated couplings with measured ones.", "Spin–orbit coupling is left out, which can move the gradients at and beside Os. In our tests it moved some heavy elements' by next to nothing, and Bi's in Bi₂Se₃ by over half.", "The gradients are those of the magnetic state, whose order, uneven filling of the orbitals or slight distortion can give a site a gradient or an asymmetry that the structure's symmetry forbids.", "The gradient at Os depends on how its open d shell is filled, which spin–orbit coupling, left out here, can change. In our tests on four salts of Fe with nearly degenerate d orbitals, the splittings were mostly 1.6 to 3 times too large.", "The remaining notes are on the crystal's structure and ground state.", "Without a U, the gap in r²SCAN+rVV10 of a compound with moments on an open d shell can be several times too narrow.", "The magnetic orders were compared without spin–orbit coupling, which is strong on Os, and can change which is lowest.", "r²SCAN+rVV10 can choose the wrong magnetic order, or give one to a crystal that really has none."], "caution": "The crystal's structure or ground state is in some doubt; see the notes after the results.", "structure": {"cell": {"a": 6.8, "b": 7.118, "c": 11.806, "beta": 122.62}, "sites": [["Na", "4e", 0.3045, 0.1004, 0.7681], ["Os", "2a", 0, 0, 0], ["Br", "4e", 0.1163, 0.0207, 0.2399], ["Br", "4e", 0.2227, 0.7039, 0.0506], ["Br", "4e", 0.3551, 0.1879, 0.0571]], "relaxed_in": "r²SCAN+rVV10", "starting_structure": "a calculated one from the Alexandria database"}, "values": {"sites": {"Os": {"isomer_shift_mm_per_s": 1.05, "quadrupole_coupling_mm_per_s": 24.38, "Vzz_1e21_V_per_m2": 34.2, "asymmetry": 0.16, "Vzz_axis": "at 16° to its shortest bond (to Br)", "contact_hyperfine_field_T": null}}}, "ground_state": {"method": "r²SCAN+rVV10", "program": "dft", "energy_above_hull_meV_per_atom": 7, "magnetic_order": "antiferromagnetic"}, "notes_on_the_results": {"notes": ["At Os the calculation gives a contact hyperfine field of size 41.1 T.", "By Löwdin's projections in the DFT code, Os's d orbitals hold 6.52 electrons, and dxy + dx²−y² − (dxz + dyz)/2 − dz² is +0.60, with z along the axis of Vzz. These counts move charge from anions to cations, so they compare only between sites with like neighbours, and to about 0.03 electron. A positive imbalance makes Vzz more positive, but uneven p orbitals, which aren't counted, often outweigh it.", "The remaining notes are on the crystal's structure and ground state.", "By the formula's charges, its Os has four 5d electrons, and in an octahedron spin–orbit coupling usually leaves such an ion with no moment (J = 0). So the real crystal may well have no moments on Os, and no order of them. In our tests K₂OsBr₆ and Ba₂YIrO₆ kept their moments even with the coupling, though both are really non-magnetic (Warzanowski et al., doi:10.1103/PhysRevB.108.125120, 2023; and Hammerath et al., arXiv:1707.06027, 2017)."]}, "run_times": {"this_property": ["r²SCAN+rVV10 single point with electric field gradients (36 atoms, 48 k-points, spin-polarised): 2.6 min on 16 vCPUs (Intel Xeon).", "r²SCAN+rVV10 single point (36 atoms, 48 k-points, spin-polarised): 6.4 min on 16 vCPUs (Intel Xeon).", "Together these used 2.4 vCPU-hours."]}}